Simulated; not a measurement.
{"material": "NbSn₂ on SiGe(001)", "family": "metallic compounds on silicon and germanium", "design": {"semiconductor": "SiGe", "face": "(001)", "contact": "NbSn2"}, "name": "NbSn₂ on SiGe(001)", "semiconductor": "SiGe", "semiconductor_face": "(001)", "contact": "NbSn2", "contact_structure": "relaxed from COD 1528219", "contact_space_group": "Fddd", "spin": "none, so any magnetic order is left out", "terminating_element": null, "segregated_element": null, "method": "Periodic cells of alternating semiconductor and contact, each with two interfaces and its own orientation of the contact, which takes the strain. The learned potential PET-MAD chose each cell's endings and arrangement. Our DFT code then relaxed all but the semiconductor's middle in r²SCAN (PAW, 480 eV). A barrier joins r²SCAN's Fermi level to the bulk's HSE06 band edges through the electrostatic potential in that middle, with spin–orbit coupling in the valence edge. It and the interface energy are means of the cell's two interfaces. The interface energy is against the bulk semiconductor and the strained contact, whose strain energy is the learned potential's, at the chemical potentials given, which are in the middle of any range that is left free, and against the pure element for any added atoms. That with no reservoir has each cell at the potentials that favour it least, of those that the two crystals allow. A relaxation has settled once its forces are under 0.12 eV/Å and the next step promises under 0.03 eV, or once they are under 0.35 eV/Å and two steps have gained under 0.03 eV.", "check_against_measurements": {"summary": "This method failed its comparison with measurements on such contacts. Against published barriers of 12 compound contacts on Si and Ge, half of them sputtered nitrides and most with one reading, it was 0.30 eV off (root mean square). The difference between two contacts was 0.36 eV off, which is worse than the 0.26 eV of predicting none, and had the right sign in only 7 of 18 pairs that differ by 0.2 eV or more. Three of the nitrides, including the worst miss, had an amorphous layer at the interface, which the calculation lacks, but it fails without them too. SiGe and interface energies are unchecked. So these values are this method's, and aren't known to be a real contact's.", "properties": {}}, "notes": ["every interface is clean and at 0 K; the search lets the outer 3 to 4 Å of each crystal mix, which for a reactive metal can take up most or all of the contact, as that may be only 11 Å thick", "the search is short and can miss the lowest arrangement, and the barriers have no image lowering or band bending", "the k-mesh is shifted to leave out the zone's centre, so states at a band's very edge aren't sampled; a negative barrier means that the Fermi level lies in the band, and its size is rough", "VASP supplied the band edges' small steps from the k-mesh to the true extrema, and the spin–orbit shift", "SiGe is an ordered crystal, which stands for the alloy with equal parts"], "caution": "Some of these results are doubtful; see the notes after them.", "electron_barrier_eV": 0.66, "hole_barrier_eV": 0.37, "hse06_band_gap_eV": 1.03, "interface_energy_J_per_m2": 0.94, "interface_energy_with_no_reservoir_J_per_m2": 1.02, "values_are": "means over the cells", "cells_without_a_result": 0, "barrier_standard_error_eV": 0.1, "barrier_standard_error_is": "from the 0.14 eV by which such a contact's cells usually scatter", "chemical_potentials_against_the_elements_eV": {"Si": 0.01, "Ge": 0.01, "Nb": -0.3, "Sn": -0.14}, "cells": [{"contact_face": "(011)", "contact_strains_percent": [2.7, -2.7], "area_angstrom2": 61.5, "formula": "Ge40Nb11Si36Sn24", "electron_barrier_eV": 0.68, "hole_barrier_eV": 0.35, "interface_energy_J_per_m2": 0.92, "rough_electron_barriers_at_the_semiconductors_upper_and_lower_faces_from_the_field_in_its_middle_eV": [0.81, 0.55], "k_mesh": [6, 2, 1], "largest_force_eV_per_angstrom": 0.041, "relaxation_settled": true, "thickest_mixed_layer_angstrom": 0.0, "contact_atoms": 35, "contact_atoms_over_3.6_angstrom_from_the_semiconductors": 23, "structure_from_the_learned_potential": {"lattice_angstrom": [[3.921, 3.921, 0.0], [-7.841, 7.841, 0.0], [2.117, -2.38, 39.784]], "species": ["Sn", "Sn", "Nb", "Nb", "Sn", "Sn", "Sn", "Sn", "Nb", "Nb", "Sn", "Sn", "Ge", "Ge", "Ge", "Ge", "Si", "Si", "Si", "Si", "Ge", "Ge", "Ge", "Ge", "Si", "Si", "Si", "Si", "Ge", "Ge", "Ge", "Ge", "Si", "Si", "Si", "Si", "Ge", "Ge", "Ge", "Ge", "Si", "Si", "Si", "Si", "Ge", "Ge", "Ge", "Ge", "Si", "Si", "Si", "Si", "Ge", "Ge", "Ge", "Ge", "Si", "Si", "Si", "Si", "Ge", "Ge", "Ge", "Ge", "Si", "Si", "Si", "Si", "Ge", "Ge", "Ge", "Ge", "Si", "Si", "Si", "Si", "Ge", "Ge", "Ge", "Ge", "Si", "Si", "Si", "Si", "Ge", "Ge", "Ge", "Ge", "Sn", "Sn", "Sn", "Nb", "Sn", "Sn", "Sn", "Nb", "Nb", "Sn", "Sn", "Sn", "Sn", "Nb", "Nb", "Sn", "Sn", "Sn", "Sn", "Nb", "Nb", "Sn", "Sn"], "cartesian_positions_angstrom": [[-4.582, 7.789, -17.78], [-1.594, 3.025, -17.63], [-3.243, 10.384, -17.332], [-0.209, 5.518, -17.168], [1.83, 3.368, -17.07], [-1.036, 8.292, -16.973], [0.456, 0.931, -15.655], [-2.432, 5.987, -15.18], [-5.46, 6.474, -15.166], [-0.192, 3.682, -14.959], [-4.223, 9.154, -14.939], [1.523, 5.841, -14.781], [-1.934, 8.15, -13.395], [2.03, 3.339, -13.354], [-2.028, 4.094, -13.13], [-5.855, 7.604, -12.934], [0.074, 3.838, -11.913], [-0.075, 7.902, -11.842], [3.824, 3.92, -11.792], [-3.785, 7.912, -11.763], [0.018, 5.864, -10.522], [-0.063, 1.958, -10.414], [-3.879, 5.918, -10.4], [-3.916, 9.832, -10.35], [-1.91, 5.864, -9.05], [1.916, 5.888, -9.035], [1.926, 1.952, -9.027], [-5.852, 5.918, -9.008], [-1.936, 7.842, -7.658], [1.938, 3.92, -7.643], [-1.964, 3.921, -7.635], [-5.878, 7.856, -7.606], [3.906, 3.921, -6.245], [-0.007, 3.918, -6.24], [-3.92, 3.924, -6.242], [-3.899, 7.844, -6.247], [0.0, 1.96, -4.852], [0.0, 5.881, -4.852], [-3.921, 5.881, -4.852], [-3.921, 9.802, -4.852], [-1.96, 9.802, -3.465], [1.96, 1.96, -3.465], [-1.96, 1.96, -3.465], [-1.96, 5.881, -3.465], [-5.881, 7.841, -2.079], [1.96, 3.921, -2.079], [-1.96, 3.921, -2.079], [-1.96, 7.841, -2.079], [-3.921, 3.921, -0.693], [-3.921, 7.841, -0.693], [3.921, 3.921, -0.693], [0.0, 3.921, -0.693], [-3.921, 5.881, 0.693], [-3.921, 9.802, 0.693], [0.0, 1.96, 0.693], [0.0, 5.881, 0.693], [-1.96, 1.96, 2.079], [-1.96, 5.881, 2.079], [-5.881, 5.881, 2.079], [1.96, 1.96, 2.079], [-1.96, 3.921, 3.465], [-1.96, 7.841, 3.465], [-5.881, 7.841, 3.465], [1.96, 3.921, 3.465], [3.921, 3.921, 4.852], [0.0, 3.921, 4.852], [0.0, 7.841, 4.852], [-3.921, 7.841, 4.852], [0.013, 1.949, 6.242], [0.004, 5.881, 6.23], [-3.933, 5.892, 6.257], [-3.927, 9.795, 6.248], [1.968, 5.849, 7.614], [-1.952, 5.923, 7.624], [-5.906, 5.917, 7.661], [-5.878, 9.736, 7.658], [-1.944, 3.922, 8.938], [2.0, 3.866, 8.998], [-1.983, 7.886, 9.044], [-5.902, 7.824, 9.152], [0.02, 3.845, 10.319], [-3.874, 4.038, 10.351], [-3.9, 7.796, 10.533], [3.843, 3.887, 10.555], [-0.318, 5.892, 11.494], [-0.337, 2.018, 11.847], [-3.899, 9.735, 11.949], [-3.589, 5.841, 11.997], [-2.414, 3.244, 13.426], [-6.071, 9.349, 13.489], [-1.912, 9.205, 13.759], [-1.405, 6.131, 13.763], [0.878, 4.2, 14.405], [-3.574, 6.671, 15.506], [-0.69, 1.601, 15.722], [-6.293, 7.572, 15.787], [-1.546, 4.457, 15.934], [-4.746, 10.016, 16.275], [-0.179, 7.032, 16.361], [-2.104, 9.064, 17.622], [0.781, 4.239, 17.718], [-4.663, 7.684, 18.062], [-1.706, 2.799, 18.203], [-2.548, 5.574, 18.464], [0.452, 0.707, 18.486], [-0.041, 6.977, 19.926], [-4.892, 9.941, 19.911], [-2.829, 7.809, 20.22], [2.097, 4.836, 20.321], [-0.433, 3.452, 20.79], [-5.361, 6.428, 20.676]]}, "structure_relaxed_in_r2scan": {"lattice_angstrom": [[3.921, 3.921, 0.0], [-7.841, 7.841, 0.0], [2.123, -2.311, 39.659]], "species": ["Sn", "Sn", "Nb", "Nb", "Sn", "Sn", "Sn", "Sn", "Nb", "Nb", "Sn", "Sn", "Ge", "Ge", "Ge", "Ge", "Si", "Si", "Si", "Si", "Ge", "Ge", "Ge", "Ge", "Si", "Si", "Si", "Si", "Ge", "Ge", "Ge", "Ge", "Si", "Si", "Si", "Si", "Ge", "Ge", "Ge", "Ge", "Si", "Si", "Si", "Si", "Ge", "Ge", "Ge", "Ge", "Si", "Si", "Si", "Si", "Ge", "Ge", "Ge", "Ge", "Si", "Si", "Si", "Si", "Ge", "Ge", "Ge", "Ge", "Si", "Si", "Si", "Si", "Ge", "Ge", "Ge", "Ge", "Si", "Si", "Si", "Si", "Ge", "Ge", "Ge", "Ge", "Si", "Si", "Si", "Si", "Ge", "Ge", "Ge", "Ge", "Sn", "Sn", "Sn", "Nb", "Sn", "Sn", "Sn", "Nb", "Nb", "Sn", "Sn", "Sn", "Sn", "Nb", "Nb", "Sn", "Sn", "Sn", "Sn", "Nb", "Nb", "Sn", "Sn"], "cartesian_positions_angstrom": [[-4.533, 7.811, -17.7], [-1.574, 2.98, -17.614], [-3.186, 10.406, -17.21], [-0.195, 5.472, -17.046], [1.864, 3.372, -16.977], [-0.919, 8.277, -16.85], [0.481, 0.933, -15.563], [-2.399, 5.982, -15.12], [-5.361, 6.508, -15.085], [-0.116, 3.644, -14.826], [-4.198, 9.186, -14.871], [1.506, 5.912, -14.764], [-1.925, 8.165, -13.345], [2.072, 3.332, -13.345], [-2.038, 4.156, -13.073], [-5.868, 7.56, -12.852], [0.069, 3.855, -11.894], [-0.082, 7.883, -11.78], [3.821, 3.912, -11.732], [-3.784, 7.901, -11.724], [0.012, 5.853, -10.484], [-0.05, 1.971, -10.399], [-3.878, 5.908, -10.363], [-3.929, 9.816, -10.312], [-1.913, 5.852, -9.016], [1.928, 5.89, -9.018], [1.92, 1.946, -8.993], [-5.855, 5.913, -8.984], [-1.943, 7.837, -7.642], [1.942, 3.924, -7.632], [-1.964, 3.913, -7.616], [-5.883, 7.849, -7.588], [3.905, 3.919, -6.235], [-0.004, 3.918, -6.234], [-3.921, 3.923, -6.235], [-3.904, 7.843, -6.238], [0.0, 1.96, -4.852], [0.0, 5.881, -4.852], [-3.921, 5.881, -4.852], [-3.921, 9.802, -4.852], [-1.96, 9.802, -3.465], [1.96, 1.96, -3.465], [-1.96, 1.96, -3.465], [-1.96, 5.881, -3.465], [-5.881, 7.841, -2.079], [1.96, 3.921, -2.079], [-1.96, 3.921, -2.079], [-1.96, 7.841, -2.079], [-3.921, 3.921, -0.693], [-3.921, 7.841, -0.693], [3.921, 3.921, -0.693], [0.0, 3.921, -0.693], [-3.921, 5.881, 0.693], [-3.921, 9.802, 0.693], [0.0, 1.96, 0.693], [0.0, 5.881, 0.693], [-1.96, 1.96, 2.079], [-1.96, 5.881, 2.079], [-5.881, 5.881, 2.079], [1.96, 1.96, 2.079], [-1.96, 3.921, 3.465], [-1.96, 7.841, 3.465], [-5.881, 7.841, 3.465], [1.96, 3.921, 3.465], [3.921, 3.921, 4.852], [0.0, 3.921, 4.852], [0.0, 7.841, 4.852], [-3.921, 7.841, 4.852], [0.011, 1.95, 6.232], [-0.001, 5.883, 6.225], [-3.936, 5.891, 6.254], [-3.922, 9.794, 6.238], [1.966, 5.856, 7.595], [-1.951, 5.922, 7.614], [-5.908, 5.908, 7.654], [-5.876, 9.733, 7.628], [-1.955, 3.929, 8.931], [1.996, 3.867, 8.946], [-1.982, 7.875, 9.038], [-5.904, 7.825, 9.126], [0.033, 3.842, 10.281], [-3.871, 4.044, 10.359], [-3.907, 7.801, 10.505], [3.824, 3.886, 10.492], [-0.255, 5.871, 11.477], [-0.334, 2.01, 11.776], [-3.941, 9.755, 11.9], [-3.534, 5.859, 11.989], [-2.281, 3.14, 13.44], [-6.107, 9.352, 13.435], [-1.97, 9.28, 13.721], [-1.356, 6.242, 13.728], [0.909, 4.219, 14.387], [-3.599, 6.696, 15.427], [-0.705, 1.656, 15.738], [-6.309, 7.61, 15.806], [-1.496, 4.535, 15.867], [-4.496, 9.826, 16.115], [-0.153, 7.152, 16.3], [-1.993, 9.037, 17.667], [0.667, 4.463, 17.751], [-4.655, 7.728, 18.074], [-1.696, 2.881, 18.182], [-2.588, 5.625, 18.456], [0.458, 0.714, 18.507], [-0.036, 7.028, 19.919], [-4.886, 10.012, 19.865], [-2.805, 7.858, 20.232], [2.102, 4.915, 20.273], [-0.459, 3.534, 20.803], [-5.402, 6.551, 20.734]]}}, {"contact_face": "(001)", "contact_strains_percent": [-2.8, -6.4], "area_angstrom2": 76.9, "formula": "Ge38Nb18Si39Sn28", "electron_barrier_eV": 0.64, "hole_barrier_eV": 0.39, "interface_energy_J_per_m2": 0.96, "rough_electron_barriers_at_the_semiconductors_upper_and_lower_faces_from_the_field_in_its_middle_eV": [0.56, 0.73], "depth_of_the_deepest_atom_whose_bonding_differs_from_the_bulks_angstrom": 4.3, "k_mesh": [6, 2, 1], "largest_force_eV_per_angstrom": 0.105, "relaxation_settled": true, "thickest_mixed_layer_angstrom": 1.7, "contact_atoms": 46, "contact_atoms_over_3.6_angstrom_from_the_semiconductors": 23, "structure_from_the_learned_potential": {"lattice_angstrom": [[3.921, 3.921, 0.0], [-11.762, 7.841, 0.0], [-0.692, -1.241, 33.768]], "species": ["Sn", "Sn", "Sn", "Nb", "Nb", "Nb", "Nb", "Nb", "Nb", "Ge", "Sn", "Sn", "Ge", "Nb", "Ge", "Si", "Si", "Si", "Si", "Ge", "Ge", "Ge", "Ge", "Ge", "Si", "Si", "Si", "Si", "Si", "Ge", "Ge", "Ge", "Ge", "Ge", "Si", "Si", "Si", "Si", "Si", "Ge", "Ge", "Ge", "Ge", "Ge", "Si", "Si", "Si", "Si", "Si", "Ge", "Ge", "Ge", "Ge", "Ge", "Si", "Si", "Si", "Si", "Si", "Ge", "Ge", "Ge", "Ge", "Ge", "Si", "Si", "Si", "Si", "Si", "Ge", "Ge", "Ge", "Ge", "Ge", "Si", "Si", "Si", "Si", "Si", "Ge", "Ge", "Ge", "Ge", "Ge", "Si", "Si", "Si", "Si", "Si", "Sn", "Sn", "Nb", "Nb", "Nb", "Nb", "Nb", "Sn", "Sn", "Sn", "Sn", "Sn", "Sn", "Sn", "Sn", "Sn", "Sn", "Sn", "Sn", "Nb", "Nb", "Nb", "Nb", "Nb", "Nb", "Sn", "Sn", "Sn", "Sn", "Sn", "Sn", "Sn", "Sn", "Sn"], "cartesian_positions_angstrom": [[-1.006, 0.99, -12.797], [-7.46, 7.654, -12.591], [-2.267, 6.266, -12.517], [-10.092, 8.326, -11.62], [-1.545, 3.482, -11.5], [-4.897, 7.028, -11.377], [-8.147, 10.271, -11.503], [-6.867, 5.07, -11.376], [0.324, 5.512, -11.398], [1.088, 3.06, -11.208], [-4.171, 4.308, -10.958], [-5.564, 9.687, -10.428], [-0.146, 0.977, -9.857], [-7.665, 7.842, -9.647], [-3.034, 7.009, -9.425], [-1.497, 5.184, -9.51], [-9.484, 9.608, -9.168], [-2.272, 1.8, -9.115], [-5.716, 6.256, -8.981], [-9.635, 7.376, -7.649], [1.937, 3.729, -7.684], [-1.922, 3.728, -7.647], [-5.975, 8.458, -7.563], [-5.913, 4.329, -7.545], [0.053, -0.04, -6.338], [-3.989, 7.923, -6.267], [-7.824, 7.847, -6.176], [0.013, 3.864, -6.242], [-3.907, 3.919, -6.279], [0.0, 1.96, -4.852], [-7.841, 5.881, -4.852], [-7.841, 9.802, -4.852], [0.0, 5.881, -4.852], [-3.921, 5.881, -4.852], [-5.881, 9.802, -3.465], [-1.96, 5.881, -3.465], [-5.881, 5.881, -3.465], [1.96, 1.96, -3.465], [-1.96, 1.96, -3.465], [-9.802, 7.841, -2.079], [-5.881, 3.921, -2.079], [-5.881, 7.841, -2.079], [1.96, 3.921, -2.079], [-1.96, 3.921, -2.079], [-3.921, 7.841, -0.693], [0.0, 3.921, -0.693], [-3.921, 3.921, -0.693], [-7.841, 7.841, -0.693], [0.0, 0.0, -0.693], [-7.841, 5.881, 0.693], [0.0, 5.881, 0.693], [-3.921, 5.881, 0.693], [-7.841, 9.802, 0.693], [0.0, 1.96, 0.693], [-1.96, 5.881, 2.079], [1.96, 1.96, 2.079], [-1.96, 1.96, 2.079], [-5.881, 5.881, 2.079], [-5.881, 9.802, 2.079], [-5.881, 3.921, 3.465], [1.96, 3.921, 3.465], [-1.96, 3.921, 3.465], [-5.881, 7.841, 3.465], [-9.802, 7.841, 3.465], [0.0, 3.921, 4.852], [-7.841, 7.841, 4.852], [0.0, 0.0, 4.852], [-3.921, 3.921, 4.852], [-3.921, 7.841, 4.852], [-0.051, 5.882, 6.289], [-7.808, 9.8, 6.161], [-0.019, 1.972, 6.267], [-3.893, 5.869, 6.228], [-7.81, 5.876, 6.272], [-9.718, 9.81, 7.542], [-5.916, 9.792, 7.594], [-5.8, 5.843, 7.655], [-2.008, 2.043, 7.698], [-2.027, 5.819, 7.733], [1.981, 3.906, 8.932], [-9.768, 7.863, 8.91], [-5.88, 7.845, 9.008], [-1.982, 7.807, 9.068], [-2.087, 3.916, 9.285], [0.007, 0.726, 10.112], [-7.845, 7.266, 10.258], [-3.966, 8.564, 10.267], [0.122, 3.338, 10.299], [-4.119, 3.262, 10.661], [-6.775, 10.742, 11.962], [-5.065, 5.266, 12.056], [-0.714, 4.917, 12.14], [-5.992, 7.992, 12.162], [2.166, 3.807, 12.179], [0.258, 1.814, 12.361], [-7.922, 6.0, 12.443], [-2.438, 2.63, 12.982], [-3.014, 7.093, 12.727], [-8.783, 8.876, 13.178], [-4.35, 4.626, 14.957], [0.656, 3.462, 14.682], [-5.604, 9.622, 14.813], [-1.523, 5.572, 14.872], [-0.31, 0.278, 14.75], [-6.577, 6.733, 14.877], [-3.604, 7.656, 16.687], [-2.34, 2.482, 16.363], [-8.814, 8.926, 16.186], [-5.568, 5.703, 17.384], [-0.35, 4.409, 17.271], [-6.881, 10.917, 17.101], [-1.001, 7.012, 17.406], [0.302, 1.789, 17.207], [-6.23, 8.308, 17.332], [-2.945, 5.012, 18.314], [2.287, 3.717, 18.042], [-8.223, 6.41, 18.185], [-6.043, 4.207, 19.866], [-0.837, 2.838, 19.702], [-7.306, 9.425, 19.727], [-5.161, 7.279, 19.878], [0.096, 5.87, 19.802], [-10.309, 8.526, 19.633]]}, "structure_relaxed_in_r2scan": {"lattice_angstrom": [[3.921, 3.921, 0.0], [-11.762, 7.841, 0.0], [-0.706, -1.215, 33.782]], "species": ["Sn", "Sn", "Sn", "Nb", "Nb", "Nb", "Nb", "Nb", "Nb", "Ge", "Sn", "Sn", "Ge", "Nb", "Ge", "Si", "Si", "Si", "Si", "Ge", "Ge", "Ge", "Ge", "Ge", "Si", "Si", "Si", "Si", "Si", "Ge", "Ge", "Ge", "Ge", "Ge", "Si", "Si", "Si", "Si", "Si", "Ge", "Ge", "Ge", "Ge", "Ge", "Si", "Si", "Si", "Si", "Si", "Ge", "Ge", "Ge", "Ge", "Ge", "Si", "Si", "Si", "Si", "Si", "Ge", "Ge", "Ge", "Ge", "Ge", "Si", "Si", "Si", "Si", "Si", "Ge", "Ge", "Ge", "Ge", "Ge", "Si", "Si", "Si", "Si", "Si", "Ge", "Ge", "Ge", "Ge", "Ge", "Si", "Si", "Si", "Si", "Si", "Sn", "Sn", "Nb", "Nb", "Nb", "Nb", "Nb", "Sn", "Sn", "Sn", "Sn", "Sn", "Sn", "Sn", "Sn", "Sn", "Sn", "Sn", "Sn", "Nb", "Nb", "Nb", "Nb", "Nb", "Nb", "Sn", "Sn", "Sn", "Sn", "Sn", "Sn", "Sn", "Sn", "Sn"], "cartesian_positions_angstrom": [[-0.952, 1.018, -12.743], [-7.42, 7.649, -12.508], [-2.253, 6.262, -12.515], [-10.064, 8.346, -11.574], [-1.518, 3.52, -11.515], [-4.868, 6.996, -11.358], [-8.106, 10.286, -11.491], [-6.85, 5.045, -11.367], [0.36, 5.527, -11.394], [1.15, 3.084, -11.203], [-4.155, 4.298, -10.86], [-5.547, 9.66, -10.365], [-0.115, 0.953, -9.84], [-7.665, 7.816, -9.522], [-3.029, 7.009, -9.4], [-1.48, 5.213, -9.53], [-9.413, 9.646, -9.159], [-2.239, 1.752, -9.092], [-5.685, 6.279, -8.948], [-9.67, 7.34, -7.611], [1.904, 3.719, -7.647], [-1.907, 3.737, -7.684], [-5.955, 8.494, -7.525], [-5.926, 4.333, -7.54], [0.032, -0.036, -6.318], [-3.982, 7.929, -6.235], [-7.839, 7.844, -6.18], [-0.018, 3.858, -6.222], [-3.898, 3.913, -6.298], [0.0, 1.96, -4.852], [-7.841, 5.881, -4.852], [-7.841, 9.802, -4.852], [0.0, 5.881, -4.852], [-3.921, 5.881, -4.852], [-5.881, 9.802, -3.465], [-1.96, 5.881, -3.465], [-5.881, 5.881, -3.465], [1.96, 1.96, -3.465], [-1.96, 1.96, -3.465], [-9.802, 7.841, -2.079], [-5.881, 3.921, -2.079], [-5.881, 7.841, -2.079], [1.96, 3.921, -2.079], [-1.96, 3.921, -2.079], [-3.921, 7.841, -0.693], [0.0, 3.921, -0.693], [-3.921, 3.921, -0.693], [-7.841, 7.841, -0.693], [0.0, 0.0, -0.693], [-7.841, 5.881, 0.693], [0.0, 5.881, 0.693], [-3.921, 5.881, 0.693], [-7.841, 9.802, 0.693], [0.0, 1.96, 0.693], [-1.96, 5.881, 2.079], [1.96, 1.96, 2.079], [-1.96, 1.96, 2.079], [-5.881, 5.881, 2.079], [-5.881, 9.802, 2.079], [-5.881, 3.921, 3.465], [1.96, 3.921, 3.465], [-1.96, 3.921, 3.465], [-5.881, 7.841, 3.465], [-9.802, 7.841, 3.465], [0.0, 3.921, 4.852], [-7.841, 7.841, 4.852], [0.0, 0.0, 4.852], [-3.921, 3.921, 4.852], [-3.921, 7.841, 4.852], [-0.056, 5.883, 6.275], [-7.81, 9.8, 6.153], [-0.025, 1.969, 6.271], [-3.905, 5.87, 6.216], [-7.818, 5.878, 6.28], [-9.717, 9.798, 7.53], [-5.93, 9.802, 7.59], [-5.803, 5.85, 7.645], [-2.022, 2.024, 7.678], [-2.033, 5.826, 7.705], [1.986, 3.888, 8.918], [-9.777, 7.864, 8.932], [-5.885, 7.855, 8.998], [-1.985, 7.81, 9.051], [-2.102, 3.91, 9.266], [-0.017, 0.824, 10.067], [-7.84, 7.196, 10.226], [-3.958, 8.612, 10.241], [0.119, 3.321, 10.275], [-4.139, 3.272, 10.676], [-6.789, 10.746, 11.88], [-5.037, 5.331, 12.073], [-0.623, 4.932, 12.14], [-6.009, 8.03, 12.202], [2.076, 3.839, 12.179], [0.263, 1.803, 12.38], [-7.895, 6.025, 12.481], [-2.412, 2.65, 13.04], [-2.965, 7.142, 12.69], [-8.791, 8.845, 13.153], [-4.332, 4.627, 14.979], [0.687, 3.481, 14.713], [-5.644, 9.67, 14.815], [-1.537, 5.613, 14.902], [-0.232, 0.284, 14.753], [-6.606, 6.719, 14.92], [-3.593, 7.664, 16.68], [-2.327, 2.474, 16.324], [-8.82, 8.968, 16.167], [-5.566, 5.722, 17.385], [-0.346, 4.421, 17.274], [-6.878, 10.936, 17.124], [-0.973, 7.025, 17.443], [0.306, 1.804, 17.24], [-6.233, 8.335, 17.364], [-2.942, 5.044, 18.351], [2.29, 3.728, 18.105], [-8.22, 6.433, 18.245], [-6.036, 4.234, 19.904], [-0.824, 2.856, 19.719], [-7.296, 9.453, 19.77], [-5.15, 7.291, 19.912], [0.077, 5.886, 19.845], [-10.289, 8.529, 19.672]]}}], "notes_on_the_results": {"notes": ["in 1 of its 2 cells the two crystals have mixed, so the interface isn't abrupt: the barrier there is that of the mixed layer found, and not of the contact's own crystal and face, and the interface energy includes the heat of that reaction, as far as this thin cell and short search let it go", "the search could add or remove atoms at the chemical potentials given, as if from a reservoir, and the interface energy includes what that gained; had the two crystals been their only source, with pure elements left over, the same cells would give 1.02 J/m², or less if those elements reacted in turn"]}, "run_times": ["structure search with the learned potential PET-MAD, 3 runs (111 to 145 atoms): 629 to 713 s each on 16 vCPUs (AMD EPYC).", "r²SCAN relaxation in our DFT code, 2 runs (111 to 123 atoms): 180 to 257 s each on 16 vCPUs (AMD EPYC).", "r²SCAN single point in our DFT code (111 atoms): 320 s on 16 vCPUs (AMD EPYC).", "r²SCAN single point in our DFT code (123 atoms): 130 s on 16 vCPUs (AMD EPYC)."]}